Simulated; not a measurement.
{"step": "SiCl2SiCl3* → SiCl3* + SiCl2*", "face": "NiSi(111)", "about": "Part of a network of reactions for the thermal atomic layer deposition of NiSi on itself. The slab was cut from the crystal at rev-vdW-DF2's lattice (a = 5.156, b = 3.364, c = 5.600 Å), and is 8.2 Å thick, with its lowest 57% of atoms held and Ni and Si outermost. In rev-vdW-DF2 it had the lowest surface energy, by only 1 to 3%, of 39 endings of 9 low-index faces that aren't polar, each in its smallest cell, at chemical potentials midway between those of the film's equilibria with its two neighbouring solids. In rev-vdW-DF2's tests of this slab with Cl, CO and an adatom, a finer k-mesh than the energies' moved an energy of adsorption by up to 0.01 eV (0.8%), a wider cell (where the site was the same) by 0.009 eV (0.7%), and more held layers by 0.03 eV (2.3%), where the percentages are of those energies' mean size.", "method": "Plane-wave PAW DFT in our DFT code. rev-vdW-DF2 made the structures and vibrations, from starts that learned potentials proposed, and r²SCAN+rVV10, optB88-vdW and RPBE are single points on those structures. optB88-vdW is close kin to rev-vdW-DF2, so their agreement shows little, and RPBE has no dispersion, so it binds large fragments too weakly. A star marks what is adsorbed. Each fragment is alone in its cell on a clean face, where a film that grows is crowded and rough. Energies are electronic, with no zero-point energy unless they say so. The slab is Ni42Si48, with its lowest 51 atoms held, in a cell of 1.16 nm² by 25 Å, with a dipole correction. Its k-mesh is 2×2 shifted for structures and 3×3 shifted for energies, which are extrapolated from a Gaussian smearing of 0.2 eV. Each energy had a search for lower electronic states. rev-vdW-DF2's also tested for a magnet, and the other methods have spin only where it found one. Wavenumbers are with the slab held still, so by the reduced mass the stretch of a bond to one of its atoms is too low, by up to about half where that atom is much the lighter. Reactants and products are each at their lowest found, and apart, from runs that aren't among those timed here. Atoms count as bonded within 1.22 times the sum of their covalent radii plus 0.1 Å, and hollows of different stacking aren't told apart.", "search": "The learned potential PET-MAD began 18 scans and 40 guesses with the bonds half made, and refined the lowest, which it also tried at 24 other places. Another learned potential climbed from 32 copies of the lowest tops. DFT tried 1 of the lowest paths, and a lower one may exist. Moves between sites and conformers are taken to be faster than the step. One calculator jumped between all these structures, which is the likely cause of any warning on its trajectory's energy.", "known_errors": ["Against 15 barriers of small molecules on Ru, Rh, Ir and NiAl, derived from measurements (three are those of functionals that match molecular beams, one of them RPBE), the mean absolute error was 0.41 eV (46% of the mean size) in rev-vdW-DF2, 0.50 (55%) in r²SCAN+rVV10, 0.35 (39%) in optB88-vdW and 0.16 (18%) in RPBE. On average rev-vdW-DF2 put the 7 from the gas 0.56 eV (77%) too low, the 5 splittings on the surface 0.29 eV (31%) too low and the 3 recombinations 0.28 eV (22%) too high. In rev-vdW-DF2, 29 differences between them of over 0.2 eV (0.87 on average) were 58% off, and 86% had the right sign. So rev-vdW-DF2 missed our pass mark (0.2 eV and 25%, with differences under 50% off and 85% right in sign). RPBE met it. Trends between faces are barely tested. No measured case had a halogen, a precursor or a large ligand, or was on Mo or a silicide.", "A random 162 steps were searched again on PET-MAD alone, about three times as hard and from another seed. In rev-vdW-DF2 its top was over 0.1 eV lower (about 14% of a typical barrier) in 24, and that much higher in 11. Only 10 of the lower ones were converged saddles that lead to the products, and those were at most 0.5 eV lower.", "As a test of the program alone, VASP made r²SCAN+rVV10 single points on the same structures for 1099 steps of smaller fragments without spin. Its barriers differed from our DFT code's by a mean 0.004 eV (0.6% of their mean size), and by at most 0.03."], "outcome": "The top is a saddle that was converged on DFT's forces, with a negative curvature along its mode. DFT relaxations from its two sides gave the structures before and after it. Those could stop at 0.05 eV/Å, so either may be a shelf and no true minimum. The Si–Si distance is already 2.97 Å in the minimum before this saddle, which is past what counts as a bond. ", "top_above_the_reactants_eV": {"rev-vdW-DF2": 0.42, "r²SCAN+rVV10": 0.38, "optB88-vdW": 0.58, "RPBE": 0.91, "range": "0.53 eV, 93% of their mean size (0.20 eV without RPBE)"}, "reaction_energy_eV": {"rev-vdW-DF2": -0.8, "r²SCAN+rVV10": -0.9, "optB88-vdW": -0.74, "RPBE": -0.76, "range": "0.16 eV, 20% of their mean size (0.16 eV without RPBE)", "signs": "agree"}, "rates": {"about": "By transition-state theory, at kT/h over the highest in free energy of the top and the two sides, with no tunnelling, diffusion or count of equivalent paths. Where two fragments meet, a constant is per site, and is to be multiplied by both coverages. The adsorbate's atoms vibrate harmonically on a rigid slab, with imaginary modes and those under 50 cm⁻¹ raised to that, which understates the entropy of what is loosely bound.", "°C": [200, 300, 400], "forward": {"rev-vdW-DF2_zero_point_change_to_the_top_eV": -0.03, "rev-vdW-DF2_prefactor_over_the_top_at_300_°C_per_s": "1.1e+12", "log10_rate_constant_per_s": {"rev-vdW-DF2": [7.8, 8.6, 9.1], "r²SCAN+rVV10": [8.3, 9.0, 9.5], "optB88-vdW": [6.2, 7.3, 8.0], "RPBE": [2.7, 4.3, 5.5], "range": [5.6, 4.7, 4.0], "range_without_RPBE": [2.1, 1.7, 1.5]}}, "backward": {"rev-vdW-DF2_zero_point_change_to_the_top_eV": -0.02, "rev-vdW-DF2_prefactor_over_the_top_at_300_°C_per_s": "1.3e+12", "log10_rate_constant_per_s": {"rev-vdW-DF2": [-0.8, 1.5, 3.1], "r²SCAN+rVV10": [-1.2, 1.1, 2.8], "optB88-vdW": [-1.7, 0.8, 2.5], "RPBE": [-5.5, -2.4, -0.2], "range": [4.7, 3.9, 3.3], "range_without_RPBE": [0.9, 0.7, 0.6]}}}, "in_rev-vdW-DF2": {"apart": {"SiCl2SiCl3*": "Si to 1 Si", "SiCl3*": "Si to 1 Si", "SiCl2*": "Si to 2 Si"}, "along_the_path": {"before": {"eV_against_the_top_on_the_structures_mesh": -0.09, "parting_Si2–Si4_Å": 2.97, "bonded": "Cl to 1 Si (×2); Si to 1 Ni and 1 Si (×2)"}, "top": {"eV_against_the_top_on_the_structures_mesh": 0.0, "parting_Si2–Si4_Å": 3.25, "bonded": "Cl to 1 Si; Si to 1 Ni and 1 Si (×2)"}, "after": {"eV_against_the_top_on_the_structures_mesh": -0.88, "parting_Si2–Si4_Å": 4.12, "bonded": "Si to 1 Ni and 1 Si; Si to 1 Si"}}, "at_the_top": {"bonds_to_the_slab_Å": {"Cl1–Si(s)": [2.35], "Si2–Ni(s)": [2.25], "Si2–Si(s)": [2.28], "Si4–Ni(s)": [2.48], "Si4–Si(s)": [2.51]}, "own_bonds_Å": {"Cl1–Si2": 2.34, "Si2–Cl3": 2.08, "Si4–Cl5": 2.08, "Si4–Cl6": 2.08, "Si4–Cl7": 2.14}, "bader_charge_e": -0.51, "bader_charges_e": {"Cl1": -0.68, "Si2": 1.08, "Cl3": -0.71, "Si4": 1.94, "Cl5": -0.71, "Cl6": -0.72, "Cl7": -0.7}, "work_function_eV": {"clean": 4.92, "with_it": 5.31}, "d_band_centre_of_the_bonded_atoms_when_clean_eV": -2.02, "largest_move_of_a_slab_atom_Å": 0.48, "wavenumbers_cm-1": "57i 35 42 59 65 76 98 108 112 120 159 167 181 186 248 293 329 402 468 513 518", "structure_Å": "Cl1 0.00 0.00 2.00; Si2 -2.23 -0.41 1.41; Cl3 -2.66 -1.41 3.18; Si4 -4.52 1.76 2.17; Cl5 -5.64 0.32 3.19; Cl6 -2.87 2.25 3.34; Cl7 -5.81 3.43 2.49; Si(s) 1.02 -0.50 -0.05; Si(s) -2.10 -1.91 -0.32; Ni(s) -3.75 0.63 0.11; Si(s) -4.23 2.81 -0.09"}}, "run_times": ["a search for a fragment's poses with the learned potential PET-MAD (97 atoms): 568 s on 16 vCPUs (AMD EPYC).", "a search for a step's saddles with the learned potential PET-MAD (97 atoms): 1,889 s on 16 vCPUs (AMD EPYC).", "rev-vdW-DF2 search for a saddle and its ends in our DFT code, with the learned potential PET-MAD choosing the steps, 3 runs (97 atoms): 331 to 588 s each on 16 vCPUs (AMD EPYC, Intel Xeon).", "rev-vdW-DF2 relaxation of a slab in our DFT code (90 atoms): 40 s on 16 vCPUs (AMD EPYC).", "rev-vdW-DF2 single point on a slab in our DFT code, with a search for lower electronic states, 3 runs (90 to 97 atoms): 27 to 428 s each on 16 vCPUs (AMD EPYC).", "r²SCAN+rVV10 single point on a slab in our DFT code, with a search for lower electronic states, 2 runs (90 to 97 atoms): 126 to 225 s each on 16 vCPUs (AMD EPYC).", "optB88-vdW single point on a slab in our DFT code, with a search for lower electronic states, 2 runs (90 to 97 atoms): 44 to 58 s each on 16 vCPUs (AMD EPYC).", "RPBE single point on a slab in our DFT code, with a search for lower electronic states, 2 runs (90 to 97 atoms): 29 to 46 s each on 16 vCPUs (AMD EPYC).", "searches for saddles and their ends with a learned potential, and not DFT (97 atoms): 26 s on one shared H100.", "rev-vdW-DF2 force constants of an adsorbate by finite differences in our DFT code, 2 runs (97 atoms): 354 to 507 s each on 16 vCPUs (AMD EPYC)."]}